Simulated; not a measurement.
{"formula": "La3Ag2Al7", "space_group": "R-3m", "property": "plasma frequency and Fermi velocity", "method": {"name": "r²SCAN", "program": "The DFT code and BoltzTraP2 26.3.1", "known_error": "In our tests on 28 metals, its plasma frequencies missed the measured ones by 13% in the median and were mostly too high, most of all in the magnets Fe and FeSn, at 1.7 and 2.6 times the measured."}, "notes": ["BoltzTraP2 interpolated the bands from 663 irreducible k-points. The sums over the Fermi surface are at 300 K, without spin–orbit coupling. The plasma frequency is Drude's, unscreened. All electrons are taken to have one mean free path λ, which isn't calculated. Correlations that make electrons heavier are left out."], "structure": {"cell": {"a": 5.7, "c": 27.055}, "sites": [["La", "3a", 0, 0, 0], ["La", "6c", 0, 0, 0.1426], ["Ag", "6c", 0, 0, 0.3362], ["Al", "3b", 0, 0, 0.5], ["Al", "18h", 0.1629, 0.8371, 0.2522]], "relaxed_in": "r²SCAN", "starting_structure": "a calculated one from the Open Quantum Materials Database"}, "values": {"plasma_frequency_eV": 3.33, "rms_fermi_velocity_1e5_m_per_s": 4.62, "resistivity_times_mean_free_path_1e-16_ohm_m2": 23.2, "lowest_plasma_frequency_eV": 2.81, "highest_plasma_frequency_eV": 3.57, "resistivity_times_mean_free_path_along_best_axis_1e-16_ohm_m2": 20.0, "resistivity_times_mean_free_path_along_worst_axis_1e-16_ohm_m2": 34.2}, "ground_state": {"method": "r²SCAN", "program": "dft", "energy_above_hull_meV_per_atom": 0, "magnetic_order": "none"}, "notes_on_the_results": {"notes": ["The plasma frequency is 3.57 eV in the ab plane and 2.81 along c, with a root mean square of 3.33. On their own k-mesh, these sums have 0.42 states per eV and atom at the Fermi level.", "The resistivity times λ is 20.0 × 10⁻¹⁶ Ω m² in the ab plane and 34.2 along c, with a harmonic mean of 23.2."]}, "run_times": {"this_property": ["r²SCAN single point with band energies (12 atoms, 196 k-points, bands at 40 k-points): 16 s on 4 vCPUs (AMD EPYC).", "r²SCAN single point with band energies, 6 runs (12 atoms, 196 k-points): from 11 s (bands at 98 k-points) to 20 s (bands at 663 k-points) on 16 vCPUs (AMD EPYC), summing to 93 s.", "BoltzTraP2, band interpolation and Boltzmann transport, 4 runs (12 atoms, 5 bands): from 3 s (40 irreducible k-points) to 6 s (663 irreducible k-points) on 4 vCPUs (Intel Xeon), summing to 18 s.", "Together these used 27 vCPU-minutes."]}}